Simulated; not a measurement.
{"series": "Responses to fields and strains: HfO2 with 2 Er on cation sites and 1 anion vacancy, in a cell of 32 formula units, as a (001) film", "what_changes": "the strain", "about": "These values are gathered from the members' own records, and the series may have further members that aren't given here. A pair of members is compared in the methods that have both. The methods disagree on it if two put it in opposite orders, each by more than any stated margin, and it's otherwise too close to tell if one is within that margin. Signs are counted likewise. A percentage is null where the mean size is within the margin. Agreement between methods doesn't show that they're right.", "quantities": [{"quantity": "the polar phase's static permittivity normal to the film", "methods_and_checks": ["DFT, for one domain at 0 K, from structures that the learned potential PET-MAD proposed. Each functional has its own relaxations. Against measurements, the static permittivity of stress-free cells in r²SCAN+rVV10 had errors of −31 to +145% (8 values) in HfO2 and its alloys and −11 to +27% (6 values) in ZrO2 and its alloys."], "members": [{"member": "-2%", "r²SCAN+rVV10": 21.3, "r²SCAN": 21.7, "PBEsol": 22.2, "LDA": 21.3}, {"member": "0%", "r²SCAN+rVV10": 21.9, "r²SCAN": 22.6, "PBEsol": 22.8, "LDA": 21.6}, {"member": "2%", "r²SCAN+rVV10": 23.9, "r²SCAN": 25.3, "PBEsol": 24.9, "LDA": 23.0}], "agreement": {"margin": 0.2, "all methods": {"on_each_member's_sign": {"agree": 3, "disagree": 0}, "on_each_pair's_order": {"agree": 3, "disagree": 0}}, "r²SCAN against r²SCAN+rVV10": {"on_each_member's_sign": {"agree": 3, "disagree": 0}, "on_each_pair's_order": {"agree": 3, "disagree": 0}, "mean_difference": 0.833, "mean_absolute_difference_as_percent_of_the_mean_size": 3.7, "mean_absolute_difference_in_changes_between_members_as_percent_of_their_mean_size": 38.5}, "PBEsol against r²SCAN+rVV10": {"on_each_member's_sign": {"agree": 3, "disagree": 0}, "on_each_pair's_order": {"agree": 3, "disagree": 0}, "mean_difference": 0.933, "mean_absolute_difference_as_percent_of_the_mean_size": 4.2, "mean_absolute_difference_in_changes_between_members_as_percent_of_their_mean_size": 3.8}, "LDA against r²SCAN+rVV10": {"on_each_member's_sign": {"agree": 3, "disagree": 0}, "on_each_pair's_order": {"agree": 3, "disagree": 0}, "mean_difference": -0.4, "mean_absolute_difference_as_percent_of_the_mean_size": 1.8, "mean_absolute_difference_in_changes_between_members_as_percent_of_their_mean_size": 34.6}}}, {"quantity": "the polar phase's e33, in C/m²", "methods_and_checks": ["DFT, for one domain at 0 K, from structures that the learned potential PET-MAD proposed. Each functional has its own relaxations. Signs are for an axis along the polarisation, as counted from the fluorite structure. This quantity wasn't checked against measurements in HfO2 or ZrO2."], "members": [{"member": "-2%", "r²SCAN+rVV10": -0.82, "r²SCAN": -0.64, "PBEsol": -0.73, "LDA": -0.91}, {"member": "0%", "r²SCAN+rVV10": -1.33, "r²SCAN": -1.2, "PBEsol": -1.24, "LDA": -1.38}, {"member": "2%", "r²SCAN+rVV10": -1.95, "r²SCAN": -2.0, "PBEsol": -1.88, "LDA": -1.91}], "agreement": {"margin": 0.015, "all methods": {"on_each_member's_sign": {"agree": 3, "disagree": 0}, "on_each_pair's_order": {"agree": 3, "disagree": 0}}, "r²SCAN against r²SCAN+rVV10": {"on_each_member's_sign": {"agree": 3, "disagree": 0}, "on_each_pair's_order": {"agree": 3, "disagree": 0}, "mean_difference": 0.0867, "mean_absolute_difference_as_percent_of_the_mean_size": 8.8, "mean_absolute_difference_in_changes_between_members_as_percent_of_their_mean_size": 20.4}, "PBEsol against r²SCAN+rVV10": {"on_each_member's_sign": {"agree": 3, "disagree": 0}, "on_each_pair's_order": {"agree": 3, "disagree": 0}, "mean_difference": 0.0833, "mean_absolute_difference_as_percent_of_the_mean_size": 6.1, "mean_absolute_difference_in_changes_between_members_as_percent_of_their_mean_size": 1.8}, "LDA against r²SCAN+rVV10": {"on_each_member's_sign": {"agree": 3, "disagree": 0}, "on_each_pair's_order": {"agree": 3, "disagree": 0}, "mean_difference": -0.0333, "mean_absolute_difference_as_percent_of_the_mean_size": 4.4, "mean_absolute_difference_in_changes_between_members_as_percent_of_their_mean_size": 11.5}}}, {"quantity": "the polar phase's d33 with its plane clamped, in pm/V", "methods_and_checks": ["DFT, for one domain at 0 K, from structures that the learned potential PET-MAD proposed. Each functional has its own relaxations. Signs are for an axis along the polarisation, as counted from the fluorite structure. This quantity wasn't checked against measurements in HfO2 or ZrO2."], "members": [{"member": "-2%", "r²SCAN+rVV10": -1.94, "r²SCAN": -1.5, "PBEsol": -1.79, "LDA": -2.14}, {"member": "0%", "r²SCAN+rVV10": -3.38, "r²SCAN": -3.03, "PBEsol": -3.3, "LDA": -3.54}, {"member": "2%", "r²SCAN+rVV10": -5.47, "r²SCAN": -5.68, "PBEsol": -5.52, "LDA": -5.38}], "agreement": {"margin": 0.05, "all methods": {"on_each_member's_sign": {"agree": 3, "disagree": 0}, "on_each_pair's_order": {"agree": 3, "disagree": 0}}, "r²SCAN against r²SCAN+rVV10": {"on_each_member's_sign": {"agree": 3, "disagree": 0}, "on_each_pair's_order": {"agree": 3, "disagree": 0}, "mean_difference": 0.193, "mean_absolute_difference_as_percent_of_the_mean_size": 9.3, "mean_absolute_difference_in_changes_between_members_as_percent_of_their_mean_size": 18.4}, "PBEsol against r²SCAN+rVV10": {"on_each_member's_sign": {"agree": 3, "disagree": 0}, "on_each_pair's_order": {"agree": 3, "disagree": 0}, "mean_difference": 0.06, "mean_absolute_difference_as_percent_of_the_mean_size": 2.6, "mean_absolute_difference_in_changes_between_members_as_percent_of_their_mean_size": 5.7}, "LDA against r²SCAN+rVV10": {"on_each_member's_sign": {"agree": 3, "disagree": 0}, "on_each_pair's_order": {"agree": 3, "disagree": 0}, "mean_difference": -0.09, "mean_absolute_difference_as_percent_of_the_mean_size": 4.2, "mean_absolute_difference_in_changes_between_members_as_percent_of_their_mean_size": 8.2}}}, {"quantity": "the tetragonal phase's static permittivity normal to the film, with its fourfold axis in the film's plane", "methods_and_checks": ["DFT, for one domain at 0 K, from structures that the learned potential PET-MAD proposed. Each functional has its own relaxations. Against measurements, the static permittivity of stress-free cells in r²SCAN+rVV10 had errors of −31 to +145% (8 values) in HfO2 and its alloys and −11 to +27% (6 values) in ZrO2 and its alloys."], "members": [{"member": "-2%", "r²SCAN+rVV10": 48.5, "r²SCAN": 60.6, "PBEsol": 51.5, "LDA": 41.9}, {"member": "0%", "note": "In every method the tetragonal cell has distorted with the cell's own period, and only 19 to 50% of the Hf and Zr that could have eight bonds keep them. That can halve its permittivity. The tetragonal phase's ions don't respond linearly to fields of ±1 MV/cm in r²SCAN+rVV10, so its linear values may hold only for much smaller ones.", "r²SCAN+rVV10": 42.6, "r²SCAN": 33.7, "PBEsol": 44.3, "LDA": 37.2}], "agreement": {"margin": 0.4, "all methods": {"on_each_member's_sign": {"agree": 2, "disagree": 0}, "on_each_pair's_order": {"agree": 1, "disagree": 0}}, "r²SCAN against r²SCAN+rVV10": {"on_each_member's_sign": {"agree": 2, "disagree": 0}, "on_each_pair's_order": {"agree": 1, "disagree": 0}, "mean_difference": 1.6, "mean_absolute_difference_as_percent_of_the_mean_size": 23.1, "mean_absolute_difference_in_changes_between_members_as_percent_of_their_mean_size": 355.9}, "PBEsol against r²SCAN+rVV10": {"on_each_member's_sign": {"agree": 2, "disagree": 0}, "on_each_pair's_order": {"agree": 1, "disagree": 0}, "mean_difference": 2.35, "mean_absolute_difference_as_percent_of_the_mean_size": 5.2, "mean_absolute_difference_in_changes_between_members_as_percent_of_their_mean_size": 22.0}, "LDA against r²SCAN+rVV10": {"on_each_member's_sign": {"agree": 2, "disagree": 0}, "on_each_pair's_order": {"agree": 1, "disagree": 0}, "mean_difference": -6.0, "mean_absolute_difference_as_percent_of_the_mean_size": 13.2, "mean_absolute_difference_in_changes_between_members_as_percent_of_their_mean_size": 20.3}}}, {"quantity": "the monoclinic phase's static permittivity normal to the film, with its long axis (when stress-free) along the film's normal and its twofold axis in the film's plane", "methods_and_checks": ["DFT, for one domain at 0 K, from structures that the learned potential PET-MAD proposed. Each functional has its own relaxations. Against measurements, the static permittivity of stress-free cells in r²SCAN+rVV10 had errors of −31 to +145% (8 values) in HfO2 and its alloys and −11 to +27% (6 values) in ZrO2 and its alloys."], "members": [{"member": "-2%", "r²SCAN+rVV10": 14.3, "r²SCAN": 14.6, "PBEsol": 15.0, "LDA": 14.3}, {"member": "0%", "r²SCAN+rVV10": 14.6, "r²SCAN": 15.0, "PBEsol": 15.3, "LDA": 14.5}], "agreement": {"margin": 0.2, "all methods": {"on_each_member's_sign": {"agree": 2, "disagree": 0}, "on_each_pair's_order": {"agree": 0, "disagree": 0, "too_close_to_tell": 1}}, "r²SCAN against r²SCAN+rVV10": {"on_each_member's_sign": {"agree": 2, "disagree": 0}, "on_each_pair's_order": {"agree": 1, "disagree": 0}, "mean_difference": 0.35, "mean_absolute_difference_as_percent_of_the_mean_size": 2.4, "mean_absolute_difference_in_changes_between_members_as_percent_of_their_mean_size": 33.3}, "PBEsol against r²SCAN+rVV10": {"on_each_member's_sign": {"agree": 2, "disagree": 0}, "on_each_pair's_order": {"agree": 1, "disagree": 0}, "mean_difference": 0.7, "mean_absolute_difference_as_percent_of_the_mean_size": 4.8, "mean_absolute_difference_in_changes_between_members_as_percent_of_their_mean_size": 0.0}, "LDA against r²SCAN+rVV10": {"on_each_member's_sign": {"agree": 2, "disagree": 0}, "on_each_pair's_order": {"agree": 0, "disagree": 0, "too_close_to_tell": 1}, "mean_difference": -0.05, "mean_absolute_difference_as_percent_of_the_mean_size": 0.3, "mean_absolute_difference_in_changes_between_members_as_percent_of_their_mean_size": 33.3}}}]}